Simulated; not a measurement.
{"formula": "RbNaTlF3", "space_group": "P2_1/m", "property": "electric field gradients and quadrupole couplings", "method": {"name": "r²SCAN", "program": "dft", "known_error": "In our tests on 74 crystals, 83 quadrupole couplings of various elements lay typically 10% from the measured ones, and within 25% four times in five, though small ones can be far off."}, "notes": ["The gradients are for atoms at rest. Vzz is the tensor's principal value of largest size. A coupling is the size of eQVzz/h, for the isotope's tabulated quadrupole moment Q (Stone, IAEA, INDC(NDS)-0833, 2021). A site's number counts its element's sites in the structure's order.", "Spin–orbit coupling is left out, which can move the gradients at and beside Tl. In our tests it moved some heavy elements' by next to nothing, and Bi's in Bi₂Se₃ by over half.", "We haven't compared a gradient at Tl with measurement, so the known error doesn't cover it.", "The remaining notes are on the crystal's structure and ground state.", "Without spin–orbit coupling, the gap in r²SCAN of a halide of Tl or Pb is typically about 10% too narrow.", "With spin–orbit coupling a gap in r²SCAN is usually too narrow, so it needn't be nearer the real one than the gap without."], "caution": "Some of these results are doubtful; see the notes after them.", "values": {"sites": {"Rb": {"Vzz_1e21_V_per_m2": -3.1, "asymmetry": 0.21, "isotope": "87Rb", "quadrupole_coupling_size_MHz": 10.0, "highest_NQR_line_MHz": 5.04}, "Na": {"Vzz_1e21_V_per_m2": 1.31, "asymmetry": 0.97, "isotope": "23Na", "quadrupole_coupling_size_MHz": 3.3, "highest_NQR_line_MHz": 1.89}, "Tl": {"Vzz_1e21_V_per_m2": -14.8, "asymmetry": 0.62}, "F1": {"Vzz_1e21_V_per_m2": -0.81, "asymmetry": 0.61}, "F2": {"Vzz_1e21_V_per_m2": -1.94, "asymmetry": 0.79}, "F3": {"Vzz_1e21_V_per_m2": 2.2, "asymmetry": 0.49}}}, "structure": {"cell": {"a": 7.231, "b": 3.493, "c": 9.989, "beta": 106.72}, "sites": [["Rb", "2e", 0.1814, 0.25, 0.1779], ["Na", "2e", 0.6685, 0.25, 0.0933], ["Tl", "2e", 0.317, 0.25, 0.592], ["F", "2e", 0.1282, 0.25, 0.8902], ["F", "2e", 0.5224, 0.25, 0.8598], ["F", "2e", 0.6525, 0.25, 0.5876]], "relaxed_in": "r²SCAN", "starting_structure": "a calculated one from the Alexandria database"}, "ground_state": {"method": "r²SCAN", "program": "dft", "energy_above_hull_meV_per_atom": 59, "magnetic_order": "none"}, "notes_on_the_results": {"notes": ["Where the asymmetry is near 1, Vzz's sign and axis say little."]}, "run_times": {"this_property": ["r²SCAN single point with electric field gradients (12 atoms, 160 k-points): 25 s on 4 vCPUs (Intel Xeon)."]}}